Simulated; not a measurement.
{"formula": "(O2)Mn2F9", "space_group": "C2/c", "property": "Bader charges", "method": {"name": "r²SCAN+U+rVV10 (U = 1.7 eV on Mn), with Bader's analysis of the density", "program": "our DFT code", "known_error": "In our tests on over 100 crystals, our DFT code's and VASP's mean charges of an element differed by 0.01 e in the median, and by about 0.3 e at most, in perchlorates, where our DFT code's match a calculation with all the electrons."}, "notes": ["Sites are numbered by element in the order of the structure's list, and are given only where an element's atoms differ by 0.05 e or more.", "A Bader charge is not an oxidation state: in a salt it's usually smaller, and in an alloy it also counts how the atoms share the space.", "Our own script averages the atoms' charges, and gives any maximum of the density on a bond between two like atoms of a non-metal or metalloid to those atoms.", "The remaining notes are on the crystal's structure and ground state.", "In our tests on five chlorides and bromides, the gap in r²SCAN with a U was up to 1.5 eV too narrow. We have tested no fluoride, whose gap may be several eV too narrow.", "r²SCAN+U+rVV10 can choose the wrong magnetic order, or give one to a crystal that really has none."], "values": {"mean_charges_e": {"Mn": 2.27, "O": 0.32, "F": -0.58}, "charges_of_unlike_sites_e": {"F1": -0.65, "F2": -0.65, "F3": -0.51, "F4": -0.5, "F5": -0.65, "F6": -0.56, "F7": -0.56, "F8": -0.56, "F9": -0.53}, "mean_basin_volumes_Å3": {"Mn": 6.3, "O": 10.7, "F": 13.5}}, "structure": {"cell": {"a": 17.18, "b": 8.198, "c": 9.107, "beta": 101.59}, "sites": [["Mn", "8f", 0.0739, 0.244, 0.0549], ["Mn", "8f", 0.1261, 0.3668, 0.4361], ["O", "8f", 0.1899, 0.0526, 0.7168], ["O", "8f", 0.1946, 0.1248, 0.8244], ["F", "8f", 0.0382, 0.246, 0.4785], ["F", "8f", 0.0647, 0.4419, 0.9476], ["F", "8f", 0.0707, 0.1411, 0.8857], ["F", "8f", 0.072, 0.0613, 0.1547], ["F", "8f", 0.0738, 0.3668, 0.2296], ["F", "8f", 0.1643, 0.3766, 0.6269], ["F", "8f", 0.1731, 0.1846, 0.4134], ["F", "8f", 0.1773, 0.2508, 0.0914], ["F", "8f", 0.2023, 0.4875, 0.3938]], "relaxed_in": "r²SCAN+U+rVV10 (U = 1.7 eV on Mn)", "starting_structure": "a calculated one from the Materials Project"}, "ground_state": {"method": "r²SCAN+U+rVV10", "program": "our DFT code", "energy_above_hull_meV_per_atom": 0, "magnetic_order": "antiferromagnetic"}, "run_times": {"this_property": ["Our DFT code, r²SCAN+U+rVV10 single point with Bader charges (104 atoms, 36 k-points, spin-polarised): 8.6 min on 16 vCPUs (AMD EPYC)."]}}